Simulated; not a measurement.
{"formula": "Rb2MgZr2Se6", "space_group": "C2/m", "property": "band gap", "method": {"name": "HSE06, without phonons or spin–orbit coupling, but for the values that name the coupling", "program": "dft", "known_error": "In our tests on 150 semiconductors to which it gave 1 to 4 eV, HSE06 missed the measured gap by 0.3 eV on average, and was up to about 1 eV too narrow in ionic ones."}, "notes": ["The change that spin–orbit coupling makes to the gap is from HSE06 made self-consistent with it.", "In our tests on 16 gaps under 4 eV, HSE06 with the coupling was 0.2 eV narrower than measured on average, and it can be 1 eV narrower in an ionic crystal.", "Coordinates of k are in the reciprocal axes of the conventional cell."], "values": {"band_gap_eV": 1.89, "gap_type": "indirect", "valence_top_at": "Γ", "conduction_bottom_at": "zone-boundary point k = (0, 1, 0)", "least_direct_gap_eV": 2.39, "least_direct_gap_at": "zone-boundary point k = (0.5, 0.5, −0.5)", "band_gap_with_spin_orbit_eV": 1.73, "least_direct_gap_with_spin_orbit_eV": 2.25}, "structure": {"cell": {"a": 6.765, "b": 11.709, "c": 8.36, "beta": 105.35}, "sites": [["Rb", "4g", 0, 0.1649, 0], ["Mg", "2c", 0, 0, 0.5], ["Zr", "4h", 0, 0.3331, 0.5], ["Se", "4i", 0.2807, 0, 0.311], ["Se", "8j", 0.2316, 0.1686, 0.6879]], "relaxed_in": "r²SCAN+rVV10", "starting_structure": "a calculated one from the Alexandria database"}, "ground_state": {"method": "r²SCAN+rVV10", "program": "dft", "energy_above_hull_meV_per_atom": 0, "band_gap_eV": 1.46, "magnetic_order": "none"}, "run_times": {"this_property": ["HSE06 single point with band energies, 2 runs (11 atoms): 15 s (12 k-points, bands at 5 k-points) and 35 s (48 k-points, bands at 4 k-points) on 16 vCPUs (Intel Xeon).", "r²SCAN+SOC single point with band energies (11 atoms, 3×3×3 k-mesh, with a search for the band edges over many further k-points): 12 s on 16 vCPUs (Intel Xeon).", "HSE06+SOC single point with band energies (11 atoms, 12 k-points, bands at 1 k-point): 2.2 min on 16 vCPUs (Intel Xeon).", "r²SCAN single point, 2 runs (11 atoms): 17 s (30 k-points) and 30 s (135 k-points) on 4 vCPUs (Intel Xeon).", "r²SCAN single point with band energies (11 atoms, 30 k-points, bands at 77 k-points): 7 s on 16 vCPUs (AMD EPYC).", "r²SCAN single point with band energies (11 atoms, 30 k-points, bands at 36 k-points): 26 s on 4 vCPUs (Intel Xeon).", "Together these used 59 vCPU-minutes."]}}